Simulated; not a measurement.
{"formula": "UNi2Ge2", "space_group": "I4/mmm", "property": "surface energy and work function", "of": {"face": "(1 0 1)", "terminations": ["U, with Ni at 0.95 Å beneath it as cut", "Ni, with Ge at 0.45 Å beneath it as cut"]}, "method": {"name": "r²SCAN on a slab", "program": "dft", "known_error": "In our r²SCAN tests on four faces of Fe and Ni, work functions were 0.25 to 1.0 eV too low, and Fe's mean surface energy matched measurement; other magnets' are untested."}, "notes": ["The slab was started in the crystal's magnetic order, and no other was tried at the face.", "Its f electrons can settle in other orbitals than the crystal's, which isn't checked directly. In our tests that moved a metal's surface energy by about 0.1 J/m², and made an oxide's far too high.", "The surface stress is rough: in our test on one face of a metal, it went from 0.8 to 1.9 N/m with the mesh and the thickness.", "The moments are sizes, for each element's outermost atoms, however deep those lie. Each is within a sphere whose radius is about 0.4 of its atom's shortest bond, so a change in that bond at the face changes the value by that alone.", "The cut breaks 18.8 U–Ge (3.18 Å), 18.8 U–Ni (3.14 Å) and 9.4 Ni–Ge (2.35 Å) bonds per nm², for the two new faces together.", "The slab's two sides differ, so its energy and stress are their means, and any pair of numbers is in the order of the terminations.", "The slab is bare and stoichiometric. A learned potential (PET-OMat) chose its cut and starting positions, from which r²SCAN relaxed it, with its middle held. A reconstruction may have been missed, and no other thickness was tried.", "The values leave out spin–orbit coupling.", "The remaining notes are on the crystal's structure and ground state.", "A real form can lie above another if it is made at high pressure or temperature. DFT can also misrank two forms, as r²SCAN puts rutile above anatase, and hcp Co above bcc.", "A partly filled 5f shell has several states in r²SCAN, and a calculation can end in one that is up to 0.1 eV per atom above the lowest, with another gap and another ranking of the magnetic orders. In our tests, r²SCAN's volumes for metals with moments on uranium ran from 4% too small to 7% too large.", "DFT can miss strong correlation in the 5f bands of uranium, so the real states at the Fermi level may be quite different.", "r²SCAN can give a metal moments that are too large, or that the real one lacks, and can choose the wrong order."], "caution": "Some of these results are doubtful; see the notes after them.", "structure": {"cell": {"a": 4.13, "c": 9.462}, "sites": [["U", "2a", 0, 0, 0], ["Ni", "4d", 0, 0.5, 0.25], ["Ge", "4e", 0, 0, 0.3683]], "relaxed_in": "r²SCAN", "starting_structure": "a measured one from the Crystallography Open Database", "slab": {"atoms": 30, "thickness_A": 11.4, "surface_cell": {"a": 4.13, "b": 10.32, "gamma": 90.0}}}, "values": {"mean_surface_energy_J_per_m2": 1.65, "work_function_eV": [2.47, 4.72], "mean_tensile_surface_stress_averaged_over_directions_N_per_m": 0.4, "outer_atoms_move_out_from_slab_middle_A": [{"U": -0.27}, {"Ni": -0.48}], "moment_within_spheres_of_topmost_atoms_μB": [{"U": 2.53}, {"U": 2.04}], "their_moment_within_spheres_in_the_crystal_μB": [{"U": 2.36}, {"U": 2.36}]}, "ground_state": {"method": "r²SCAN", "program": "dft", "energy_above_hull_meV_per_atom": 13, "magnetic_order": "antiferromagnetic", "kind_of_order_is_decided_in_this_method": false}, "notes_on_the_results": {"notes": ["Those differ slightly, which adds to the error of any difference between the runs, and can by itself fail a check.", "Another cut of this face gives 1.61 J/m².", "The remaining notes are on the crystal's structure and ground state.", "The crystal lies 13 meV per atom above another structure of this formula, one built by analogy with a form of UCo₂Ge₂, in space group P4/nmm.", "The ground state's moments on uranium are the spins alone, without the orbital moments that spin–orbit coupling brings. The real moments on uranium, and their order, may be quite different, and in many such metals they vanish.", "Its orders lie further apart than couplings of spins could put them, mostly by their fillings of the 5f orbitals, so the order is in doubt."]}, "run_times": {"this_property": ["The learned potential PET-OMat, first guess at the structure, which DFT may not use (10 atoms): 10 s on 4 vCPUs (Intel Xeon).", "The learned potential PET-OMat, screening and relaxations of candidate slabs, 3 runs (at most 96 atoms): from 58 s (1 face) to 5.3 min (12 faces) on 16 vCPUs (AMD EPYC), summing to 7.7 min.", "r²SCAN relaxation in a fixed cell (50 atoms, 27 k-points, spin-polarised, cell with vacuum, 8 steps): 16 s on one H100 GPU.", "r²SCAN relaxation in a fixed cell, 2 runs (30 atoms, 36 k-points, spin-polarised, cell with vacuum): 6.1 min (5 steps) and 7.3 min (7 steps) on 16 vCPUs (AMD EPYC).", "r²SCAN single point, 7 runs (spin-polarised): from 22 s (10 atoms, 1,372 k-points) to 4.7 min (30 atoms, 84 k-points, cell with vacuum) on 16 vCPUs (AMD EPYC), summing to 17 min.", "r²SCAN single point (10 atoms, 1,456 k-points, spin-polarised): 2.9 min on 4 vCPUs (AMD EPYC 9R45).", "r²SCAN relaxation in a fixed cell, 2 runs (spin-polarised, cell with vacuum, 5 steps): 5.2 min (20 atoms, 81 k-points) and 21 min (40 atoms, 45 k-points) on 16 vCPUs (AMD EPYC).", "r²SCAN single point (20 atoms, 196 k-points, spin-polarised, cell with vacuum): 3.7 min on 16 vCPUs (AMD EPYC).", "Together these used 18 vCPU-hours and 16 s of an H100.", "These runs were for 5 cuts of its faces together."]}}